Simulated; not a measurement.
{"formula": "InAs", "space_group": "P6_3mc", "property": "Seebeck coefficient against doping and temperature", "of": {"carriers": "holes"}, "method": {"name": "Boltzmann equation at a constant relaxation time, on HSE06's bands with spin–orbit coupling, as our own script fitted them to its levels and r²SCAN's", "program": "The DFT code and BoltzTraP2 26.3.1", "known_error": "In our tests on five undoped semimetals at 300 K, it had the wrong sign in two, and missed the measured coefficients by 8 to 79 μV/K, while it gave another, Fe₂VAl, a false gap of about 1 eV. In later tests with the DFT code on ScAs and WSi₂, whose bands overlap by over 1 eV, it had the right signs, and missed their small coefficients by up to 7 μV/K. In our tests on 16 doped crystals with gaps under 1 eV in r²SCAN, it missed 66 measured coefficients by 20 μV/K in the median, and nine in ten by under 70."}, "notes": ["BoltzTraP2 interpolated the bands from 76 k-points that symmetry leaves distinct, and misses further points near the edges by about 4 meV.", "The undoped values hang on the gap, and the coefficient above all on the assumption that electrons and holes have the same relaxation time. At 300 K they hold only for a perfect crystal, since a real one's defects can outnumber so few carriers.", "Each mass is that of one parabolic band with as many holes and the same conductivity or Seebeck coefficient. Those are of the holes alone, and count the undoped crystal's own among them.", "The values without an axis are for grains of all orientations side by side.", "While one sign of carrier conducts, the coefficient depends on how the relaxation time changes with energy, and not on its length. The second set of values has scattering in proportion to the density of states, which in doped crystals missed measurements by more, nearly always falling short, and sometimes had the wrong sign.", "Doping only moves the Fermi level in the static crystal's bands, which is crude at 10²¹ per cm³. Phonon drag and polarons are left out, and whether the crystal can be so doped or so heated isn't calculated."], "caution": "Some of these results are doubtful; see the notes after them.", "structure": {"cell": {"a": 4.291, "c": 7.054}, "sites": [["In", "2b", "1/3", "2/3", 0], ["As", "2b", "1/3", "2/3", 0.3743]], "relaxed_in": "r²SCAN+rVV10", "starting_structure": "a calculated one from the Open Quantum Materials Database"}, "values": {"net_doping_per_cm3": [1e+18, 1e+19, 1e+20, 1e+21], "seebeck_coefficient_microvolt_per_K": {"300 K": [392, 220, 94, 35], "600 K": [378, 332, 163, 67], "900 K": [-110, 342, 219, 97]}, "seebeck_coefficient_with_scattering_by_density_of_states_microvolt_per_K": {"300 K": [264, 105, 55, 13], "600 K": [-376, 142, 97, 27], "900 K": [-218, -271, 98, 43]}, "seebeck_coefficient_by_axis_microvolt_per_K": {"a": {"300 K": [380, 210, 91, 34], "600 K": [385, 325, 160, 66], "900 K": [-96, 342, 216, 95]}, "c": {"300 K": [436, 253, 100, 37], "600 K": [361, 349, 170, 72], "900 K": [-136, 342, 225, 102]}}, "conductivity_over_relaxation_time_1e18_per_ohm_m_s": {"300 K": [0.059, 0.52, 4.4, 35], "600 K": [0.054, 0.46, 4.2, 35], "900 K": [0.27, 0.45, 4.0, 35]}, "conductivity_over_relaxation_time_by_axis_1e18_per_ohm_m_s": {"a": {"300 K": [0.07, 0.6, 4.6, 36], "600 K": [0.059, 0.49, 4.4, 36], "900 K": [0.27, 0.48, 4.2, 36]}, "c": {"300 K": [0.037, 0.37, 3.9, 33], "600 K": [0.046, 0.38, 3.8, 34], "900 K": [0.27, 0.4, 3.7, 34]}}, "undoped_seebeck_coefficient_microvolt_per_K": {"300 K": -536, "600 K": -273, "900 K": -189}, "undoped_seebeck_coefficient_with_scattering_by_density_of_states_microvolt_per_K": {"300 K": -583, "600 K": -270, "900 K": -173}, "undoped_seebeck_coefficient_by_axis_microvolt_per_K": {"a": {"300 K": -515, "600 K": -265, "900 K": -182}, "c": {"300 K": -578, "600 K": -288, "900 K": -201}}, "undoped_conductivity_over_relaxation_time_1e18_per_ohm_m_s": {"300 K": 0.00074, "600 K": 0.073, "900 K": 0.4}, "undoped_conductivity_over_relaxation_time_by_axis_1e18_per_ohm_m_s": {"a": {"300 K": 0.00074, "600 K": 0.073, "900 K": 0.39}, "c": {"300 K": 0.00075, "600 K": 0.075, "900 K": 0.42}}, "undoped_carriers_of_each_sign_per_cm3": {"300 K": 850000000000000.0, "600 K": 1e+17, "900 K": 7.1e+17}, "fermi_level_below_the_valence_band_top_eV": {"300 K": [-0.05, 0.02, 0.13, 0.43], "600 K": [-0.17, -0.05, 0.1, 0.42], "900 K": [-0.29, -0.14, 0.06, 0.41]}, "conductivity_mass_in_electron_masses": {"300 K": [0.48, 0.54, 0.65, 0.8], "600 K": [0.61, 0.62, 0.67, 0.8], "900 K": [0.67, 0.67, 0.7, 0.79]}, "seebeck_mass_in_electron_masses": {"300 K": [0.45, 0.53, 0.72, 1.2], "600 K": [0.65, 0.67, 0.74, 1.2], "900 K": [0.75, 0.76, 0.81, 1.2]}, "highest_power_factor_over_relaxation_time_1e10_W_per_m_K2_s": {"300 K": 4.2, "600 K": 16, "900 K": 33}, "doping_at_that_power_factor_per_cm3": {"300 K": 1e+21, "600 K": 1e+21, "900 K": 1e+21}, "seebeck_coefficient_at_that_power_factor_microvolt_per_K": {"300 K": 35, "600 K": 67, "900 K": 97}, "with_a_coefficient_of_at_least_100_microvolt_per_K": {"highest_power_factor_over_relaxation_time_1e10_W_per_m_K2_s": {"300 K": 3.9, "600 K": 12, "900 K": 32}, "doping_at_that_power_factor_per_cm3": {"300 K": 7e+19, "600 K": 3e+20, "900 K": 9e+20}, "seebeck_coefficient_at_that_power_factor_microvolt_per_K": {"300 K": 109, "600 K": 101, "900 K": 101}}, "gap_of_these_bands_eV": 0.36}, "ground_state": {"method": "r²SCAN+rVV10", "program": "dft", "energy_above_hull_meV_per_atom": 7, "magnetic_order": "none"}, "notes_on_the_results": {"notes": ["The bands are r²SCAN's, corrected by a fit to HSE06's own levels at 47 k-points. Near the edges the fit misses a point that is left out of it by about 2 meV, on average.", "The bands have a gap of 0.36 eV, against a gap of 0.11 eV in r²SCAN with spin–orbit coupling.", "Within 0.3 eV of their top, the valence bands have maxima at Γ (one valley).", "The undoped crystal's own electrons and holes change the coefficient by 10 μV/K or more up to 10¹⁸ per cm³ at 600 K and up to 10¹⁹ at 900 K, and the second set's often at heavier doping and lower temperature too. Those values, of which some even have their sign reversed, hang on the gap, and on giving electrons and holes the same relaxation time.", "The highest power factor is sought among the dopings of 10¹⁷ to 10²¹ per cm³ that give the coefficient the carriers' own sign, and leave the Fermi level within 0.5 eV of the gap. At 300, 600 and 900 K it is still rising at one of those limits. At 300, 600 and 900 K its coefficient is under 100 μV/K in size, so the carriers' own conduction of heat would leave a poor thermoelectric.", "The remaining notes are on the crystal's structure and ground state.", "The crystal lies 7 meV per atom above another structure of this formula, a measured one (COD 1537448) in space group F-43m.", "In r²SCAN+rVV10, a gap as narrow as this crystal's is often half the real one, or less."]}, "run_times": {"this_property": ["r²SCAN single point, 2 runs (4 atoms): 6 s (108 k-points) and 10 s (486 k-points) on 4 vCPUs (Intel Xeon).", "r²SCAN single point with band energies, 2 runs (4 atoms, 245 k-points): 6 s (bands at 3 k-points) and 14 s (bands at 112 k-points) on 4 vCPUs (Intel Xeon).", "r²SCAN+SOC single point with band energies, 5 runs (4 atoms, 196 k-points): from 16 s (bands at 10 k-points) to 41 s (bands at 40 k-points) on 4 vCPUs (Intel Xeon), summing to 2.4 min.", "Gaussian-process model of a hybrid's correction to the bands, 3 runs: 1 s each on 4 vCPUs (AMD EPYC), summing to 3 s.", "HSE06+SOC single point with band energies, 2 runs (4 atoms, 75 k-points, light settings): 56 s (bands at 15 k-points) and 71 s (bands at 22 k-points) on 16 vCPUs (AMD EPYC).", "BoltzTraP2, band interpolation and Boltzmann transport (4 atoms, 12 bands, 76 irreducible k-points): 26 s on 4 vCPUs (AMD EPYC).", "BoltzTraP2, band interpolation and search for valleys (4 atoms, 12 bands, 76 irreducible k-points): 18 s on 4 vCPUs (AMD EPYC).", "Together these used 49 vCPU-minutes."]}}